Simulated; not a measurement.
{"formula": "HfNBr", "space_group": "R-3m", "property": "Bader charges", "method": {"name": "r²SCAN+rVV10, with Bader's analysis of the density", "program": "our DFT code", "known_error": "In our tests on over 100 crystals, our DFT code's and VASP's mean charges of an element differed by 0.01 e in the median, and by about 0.3 e at most, in perchlorates, where our DFT code's match a calculation with all the electrons."}, "notes": ["A Bader charge is not an oxidation state: in a salt it's usually smaller, and in an alloy it also counts how the atoms share the space.", "Our own script averages the atoms' charges, and gives any maximum of the density on a bond between two like atoms of a non-metal or metalloid to those atoms.", "The values leave out spin–orbit coupling.", "The remaining notes are on the crystal's structure and ground state.", "The gap in r²SCAN+rVV10 is typically 20 to 30% too narrow, by our tests."], "values": {"mean_charges_e": {"Hf": 2.4, "N": -1.74, "Br": -0.65}, "mean_basin_volumes_Å3": {"Hf": 11.2, "N": 13.1, "Br": 30.7}}, "structure": {"cell": {"a": 3.603, "c": 29.341}, "sites": [["Hf", "6c", 0, 0, 0.2107], ["N", "6c", 0, 0, 0.1373], ["Br", "6c", 0, 0, 0.3887]], "relaxed_in": "r²SCAN+rVV10", "starting_structure": "a calculated one from the Materials Project"}, "ground_state": {"method": "r²SCAN+rVV10", "program": "our DFT code", "energy_above_hull_meV_per_atom": 0, "magnetic_order": "none"}, "run_times": {"this_property": ["Our DFT code, r²SCAN+rVV10 single point with Bader charges (6 atoms, 432 k-points): 11 s on 4 vCPUs (AMD EPYC)."]}}